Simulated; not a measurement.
{"formula": "NiTcO2", "space_group": "C2/m", "property": "Bader charges", "method": {"name": "r²SCAN+U (U = 2.4 eV on Ni), with Bader's analysis of the density", "program": "our DFT code", "known_error": "In our tests on over 100 crystals, our DFT code's and VASP's mean charges of an element differed by 0.01 e in the median, and by about 0.3 e at most, in perchlorates, where our DFT code's match a calculation with all the electrons."}, "notes": ["A Bader charge is not an oxidation state: in a salt it's usually smaller, and in an alloy it also counts how the atoms share the space.", "Our own script averages the atoms' charges, and gives any maximum of the density on a bond between two like atoms of a non-metal or metalloid to those atoms.", "Electrons between the atoms, as in an electride, count as an atom's unless the density has a maximum there.", "The remaining notes are on the crystal's structure and ground state.", "r²SCAN+U can choose the wrong magnetic order, or give one to a crystal that really has none."], "caution": "The crystal's structure or ground state is in some doubt; see the notes after the results.", "structure": {"cell": {"a": 5.429, "b": 11.396, "c": 3.757, "beta": 130.21}, "sites": [["Ni", "4e", 0.25, 0.25, 0], ["Tc", "4i", 0.1742, 0, 0.3893], ["O", "4h", 0, 0.1368, 0.5], ["O", "4h", 0, 0.3833, 0.5]], "relaxed_in": "r²SCAN+U (U = 2.4 eV on Ni)", "starting_structure": "a calculated one from the Alexandria database"}, "values": {"mean_charges_e": {"Ni": 0.91, "Tc": 1.33, "O": -1.12}, "mean_basin_volumes_Å3": {"Ni": 11.0, "Tc": 12.9, "O": 10.3}}, "ground_state": {"method": "r²SCAN+U", "program": "our DFT code", "energy_above_hull_meV_per_atom": 208, "magnetic_order": "ferromagnetic"}, "notes_on_the_results": {"notes": ["The remaining notes are on the crystal's structure and ground state.", "The lowest calculated mixture of competing phases rests on the fitted energy of Ni, with which that metal's compounds are usually off by 0.1 eV for each of its atoms, and seldom by over 0.3. Alloys and other metal-rich compounds of Ni are left out in r²SCAN+U, and one of them might lower the mixture.", "The crystal comes out as a metal with its U, which suits insulators: a U favours moments, and an order of charges or orbitals that would open a gap can be missed."]}, "run_times": {"this_property": ["Our DFT code, r²SCAN+U single point with Bader charges (8 atoms, 1,280 k-points, spin-polarised): 54 s on 16 vCPUs (Intel Xeon)."]}}